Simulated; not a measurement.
{"material": "Fm-3m DyH₂(111) on Pm-3m NbIr₃(111)", "family": "joints between two conductors", "design": {"substrate": "NbIr3", "film": "DyH2", "fit": 1}, "method": "One abrupt interface between two stoichiometric slabs in vacuum, at 0 K, with the film strained to the substrate. Indices are on the axes of each space group's standard setting. Each crystal was relaxed beforehand in r²SCAN+rVV10 in VASP. The learned potential PET-MAD ranked its faces and endings, and with D3 chose the arrangement, and but for magnetic metals and some other magnets set the film's thinning and inner displacements and each slab's far face, which DFT holds as they are. r²SCAN+rVV10 in our DFT code (PAW, 480 eV, dipole correction) relaxed up to 6 Å on each side of the interface, and the same atoms of each slab alone, for up to three pairs of endings. The values are those of the pair with the highest work of separation less the cost of its two cuts, which is the potential's less what the bare slabs gain in DFT.", "check_against_measurements": {"summary": "The works were compared with published values for 30 pairs. The 6 pairs of solid elements, whose values rest on estimated surface energies, were 0.27 J/m² off (root mean square), but the 24 of a metal on a carbide, nitride or boride, mostly measured as liquid drops and then raised by 28% (the median by which the solid metals' calculated surface energies exceed their liquids' measured surface tensions), were 1.3 J/m² too high on average, and their differences hardly beat predicting none (1.15 against 1.26 J/m²). The work functions of 41 faces, nearly all of elements, were 0.31 eV off, and 0.11 eV too low on average. Works between other compounds, and the distance, are unchecked. About a fifth of the library was added after this comparison: most of its magnets, ordered alloys and semimetals, every crystal of over 24 atoms, and those with Pr, Nd or a noble gas.", "properties": {"work of separation": {"bar": "missed, with an error in a change of 1.18 J/m², against a bar of 0.45 and 1.44 for predicting no change", "least_change_taken_as_resolved": "1.45 J/m²"}, "contact potential": {"bar": "missed, with an error in a change of 0.41 eV, against a bar of 0.30 and 0.82 for predicting no change", "least_change_taken_as_resolved": "0.45 eV"}}}, "known_limit": "Where our DFT code holds a lanthanide's 4f shell in the core, it uses pslibrary's PAW files with an added f projector. That projector was set by agreement with VASP, so a repeat in VASP isn't wholly independent.", "warnings": ["The 4f electrons of Dy are held in the core, as for a trivalent atom, by pslibrary's PAW files with an added f projector that was set by agreement with VASP.", "Nothing tests how far the two crystals would react in time, or whether this interface could be grown. Other faces, endings or oxygen contents can give very different values."], "caution": "Some of these results are doubtful; see the notes after them.", "substrate": {"formula": "NbIr3", "space_group": "Pm-3m", "lattice_lengths_A": [3.888, 3.888, 3.888], "face": "(111)", "cells_in_the_ending": 1, "outer_planes_before_relaxing": "NbIr₃, NbIr₃ at 2.2 Å", "on_the_relaxed_bare_face": "each element's outermost atom lies at a depth of 0.0 Å for Nb and 0.0 Å for Ir", "bare_work_function_eV": 5.33}, "film": {"formula": "DyH2", "space_group": "Fm-3m", "lattice_lengths_A": [5.168, 5.168, 5.168], "face": "(111)", "cells_in_the_ending": 1, "outer_planes_before_relaxing": "H, Dy at 0.7 Å, H at 1.5 Å, H at 3.0 Å", "on_the_relaxed_bare_face": "each element's outermost atom lies at a depth of 0.0 Å for H and 1.0 Å for Dy", "note": "The lattice lengths are the unstrained crystal's, and the bare levels the strained film's.", "bare_work_function_eV": 3.03}, "fit": "7 cells of DyH₂(111) on 3 of NbIr₃(111), with [2-31] along [1-21], in 78.5 Å² and 156 atoms; the film is strained by −1.5% and −1.5% in the plane and +0.7% along its normal", "values": {"work_of_separation_J_per_m2": 3.01, "shortest_distance_across_A": 1.71, "contact_potential_eV": -2.31}, "standard_errors": {}, "definitions": {"work_of_separation_J_per_m2": "The energy to part the interface into two relaxed slabs, with the film still strained.", "shortest_distance_across_A": "The shortest distance between an atom of the substrate and one of the film.", "contact_potential_eV": "The film's work function less the substrate's, on the bare faces that join."}, "search": ["the learned potential PET-MAD, with D3's dispersion, relaxed 32 placings, and has a work of separation of 3.07 J/m² for this one", "NbIr₃ ends, before relaxing and in one cell of its face, in NbIr₃, NbIr₃ at 2.2 Å", "DyH₂ ends, before relaxing and in one cell of its face, in H, Dy at 0.7 Å, H at 1.5 Å, H at 3.0 Å", "the potential has no spin, and was given Y in place of Dy"], "other_endings": [], "bonding": "shortest distance across 1.71 Å (H–Ir, the film's atom first); contacts within 1.17 times their covalent radii and 0.7 Å of both atoms' shortest: H–Ir 1.3 per nm² at 1.71 Å, H–Nb 2.5 per nm² at 1.99–2.05 Å, Dy–Ir 15.3 per nm² at 2.69–3.36 Å, Dy–Nb 1.3 per nm² at 3.07 Å", "structure": {"cell_A": [[0.0, 9.523, 0.0], [-8.247, -4.762, 0.0], [0.0, 0.0, 38.4]], "symbols": "Nb Ir Ir Ir Nb Ir Ir Ir Nb Ir Ir Ir Nb Ir Ir Ir Nb Ir Ir Ir Nb Ir Ir Ir Nb Ir Ir Ir Nb Ir Ir Ir Nb Ir Ir Ir Nb Ir Ir Ir Nb Ir Ir Ir Nb Ir Ir Ir Nb Ir Ir Ir Nb Ir Ir Ir Nb Ir Ir Ir Nb Ir Ir Ir Nb Ir Ir Ir Nb Ir Ir Ir H Dy H H Dy H H Dy H H Dy H H Dy H H Dy H H Dy H H Dy H H Dy H H Dy H H Dy H H Dy H H Dy H H Dy H H Dy H H Dy H H Dy H H Dy H H Dy H H Dy H H Dy H H Dy H H Dy H H Dy H H Dy H H Dy H H Dy H H Dy H", "substrate_atoms": 72, "positions_from_the_learned_potential_A": [[-2.75, 1.59, 7.32], [-6.84, 3.95, 7.34], [-5.5, 1.62, 7.34], [-4.15, 3.95, 7.34], [-5.5, 3.18, 9.46], [-1.38, 0.79, 9.51], [-2.75, 3.17, 9.51], [-4.12, 0.8, 9.51], [-5.5, -0.0, 11.76], [-4.12, 2.38, 11.76], [-2.75, -0.0, 11.76], [-6.87, 2.38, 11.76], [-2.75, 1.58, 13.96], [-6.87, 3.96, 14.0], [-5.48, 1.59, 14.0], [-4.13, 3.96, 14.0], [-5.49, 3.17, 16.39], [-1.39, 0.78, 16.29], [-2.77, 3.16, 16.21], [-4.11, 0.78, 16.29], [-5.58, -0.07, 18.38], [-4.11, 2.42, 18.58], [-5.5, 4.76, 18.57], [-6.84, 2.31, 18.52], [-5.5, 6.35, 7.32], [-1.34, 3.95, 7.34], [-8.25, -3.14, 7.34], [-6.9, -0.82, 7.34], [-0.0, 3.18, 9.46], [-4.13, 5.56, 9.51], [-5.5, -1.59, 9.51], [-6.87, -3.97, 9.51], [0.0, 0.0, 11.76], [-6.87, -2.38, 11.76], [-5.5, 4.76, 11.76], [-1.37, 2.38, 11.76], [-5.5, 6.35, 13.95], [-1.38, 3.97, 13.98], [-0.0, 1.57, 14.0], [-6.87, -0.79, 13.99], [-0.03, 3.16, 16.22], [-4.14, 5.56, 16.22], [-5.49, -1.6, 16.23], [-6.86, 5.53, 16.23], [-8.21, 4.77, 18.41], [-6.94, -2.37, 18.37], [-0.02, 4.74, 18.3], [-1.37, 2.45, 18.47], [-8.24, 1.59, 7.32], [-4.09, -0.81, 7.34], [-2.75, 6.38, 7.34], [-1.41, 8.71, 7.34], [-2.75, -1.59, 9.46], [-6.88, 0.79, 9.51], [-0.0, 7.93, 9.51], [-1.37, 5.56, 9.51], [-2.75, 4.76, 11.76], [-1.37, 7.14, 11.76], [0.0, 4.76, 11.76], [-4.12, 7.14, 11.76], [-8.24, 1.6, 13.94], [-4.12, -0.8, 14.01], [-2.76, 6.36, 13.99], [-1.38, -0.79, 14.02], [-2.74, -1.58, 16.41], [-6.86, 0.8, 16.18], [-8.23, 3.17, 16.24], [-1.39, 5.58, 16.17], [-2.73, 4.81, 18.32], [-1.3, 7.12, 18.52], [-2.75, 0.05, 18.63], [-4.14, 7.11, 18.54], [-4.44, -1.29, 31.08], [-4.82, 0.75, 30.13], [-2.86, 0.08, 29.41], [-4.82, 0.75, 27.94], [-2.86, 0.07, 27.14], [-4.43, -1.29, 26.37], [-2.87, 0.06, 24.89], [-4.43, -1.3, 24.11], [-4.82, 0.76, 23.41], [-4.46, -1.15, 21.9], [-4.8, 0.9, 21.17], [-2.85, 0.07, 20.35], [-0.9, 8.92, 31.08], [-1.29, 1.43, 30.13], [-7.57, -4.0, 29.41], [-1.29, 1.43, 27.94], [-7.57, -4.01, 27.14], [-0.9, 8.92, 26.37], [-7.58, -4.01, 24.88], [-0.91, 8.92, 24.12], [-1.28, 1.44, 23.38], [-0.96, -0.53, 21.92], [-1.3, 1.49, 21.09], [-7.82, -4.28, 20.31], [-2.08, 5.52, 31.08], [-2.47, 7.55, 30.13], [-0.5, 6.88, 29.41], [-2.47, 7.56, 27.94], [-0.5, 6.88, 27.14], [-2.07, 5.52, 26.37], [-0.52, 6.87, 24.88], [-2.06, 5.51, 24.11], [-2.47, 7.56, 23.36], [-2.12, 5.48, 21.81], [-2.52, 7.51, 21.04], [-0.54, 6.82, 21.9], [-5.62, 4.83, 31.08], [-6.0, -2.65, 30.13], [-4.04, 6.2, 29.41], [-6.0, -2.65, 27.94], [-4.04, 6.2, 27.14], [-5.61, 4.84, 26.37], [-4.03, 6.18, 24.87], [-5.63, 4.84, 24.12], [-6.02, -2.64, 23.33], [-5.81, 4.87, 21.92], [-5.92, -2.69, 20.92], [-4.09, 6.19, 21.97], [-6.79, 1.43, 31.08], [-7.18, 3.47, 30.13], [-5.21, 2.8, 29.41], [-7.18, 3.47, 27.94], [-5.21, 2.79, 27.14], [-6.79, 1.43, 26.37], [-5.23, 2.8, 24.89], [-6.79, 1.42, 24.15], [-7.21, 3.46, 23.4], [-6.79, 1.26, 21.94], [-7.21, 3.38, 21.14], [-5.27, 2.82, 22.1], [-7.97, -1.97, 31.08], [-0.11, 4.83, 30.13], [-6.39, -0.6, 29.41], [-0.11, 4.84, 27.94], [-6.39, -0.61, 27.14], [-7.97, -1.97, 26.37], [-6.39, -0.61, 24.88], [-7.96, -1.97, 24.11], [-0.09, 4.82, 23.35], [-7.82, -1.99, 21.84], [-0.15, 4.82, 20.98], [-6.16, -0.48, 20.32], [-3.26, 2.11, 31.08], [-3.64, 4.15, 30.13], [-1.68, 3.48, 29.41], [-3.65, 4.16, 27.94], [-1.68, 3.47, 27.14], [-3.25, 2.11, 26.37], [-1.67, 3.49, 24.88], [-3.24, 2.11, 24.18], [-3.65, 4.15, 23.4], [-3.21, 2.07, 21.98], [-3.74, 4.13, 21.17], [-1.66, 3.49, 21.93]], "relaxed_positions_A": [[-2.75, 1.59, 7.32], [-6.84, 3.95, 7.34], [-5.5, 1.62, 7.34], [-4.15, 3.95, 7.34], [-5.5, 3.18, 9.46], [-1.38, 0.79, 9.51], [-2.75, 3.17, 9.51], [-4.12, 0.8, 9.51], [-5.5, 0.0, 11.76], [-4.12, 2.38, 11.76], [-2.75, 0.0, 11.76], [-6.87, 2.38, 11.76], [-2.75, 1.58, 13.97], [-6.87, 3.96, 14.01], [-5.49, 1.59, 14.01], [-4.13, 3.96, 14.01], [-5.5, 3.16, 16.42], [-1.38, 0.78, 16.3], [-2.77, 3.16, 16.22], [-4.12, 0.79, 16.28], [-5.57, -0.08, 18.4], [-4.1, 2.43, 18.61], [-5.51, 4.76, 18.56], [-6.84, 2.3, 18.54], [-5.5, 6.35, 7.32], [-1.34, 3.95, 7.34], [-8.25, -3.14, 7.34], [-6.9, -0.82, 7.34], [-0.0, 3.18, 9.46], [-4.13, 5.56, 9.51], [-5.5, -1.59, 9.51], [-6.87, -3.97, 9.51], [0.0, 0.0, 11.76], [-6.87, -2.38, 11.76], [-5.5, 4.76, 11.76], [-1.37, 2.38, 11.76], [-5.49, 6.34, 13.95], [-1.38, 3.97, 13.99], [-0.0, 1.58, 14.0], [-6.87, -0.8, 13.99], [-0.02, 3.17, 16.22], [-4.14, 5.56, 16.24], [-5.49, -1.59, 16.24], [-6.86, 5.53, 16.24], [-8.22, 4.76, 18.44], [-6.95, -2.38, 18.37], [-0.02, 4.73, 18.32], [-1.35, 2.44, 18.44], [-8.24, 1.59, 7.32], [-4.09, -0.81, 7.34], [-2.75, 6.38, 7.34], [-1.41, 8.71, 7.34], [-2.75, -1.59, 9.46], [-6.88, 0.79, 9.51], [-0.0, 7.93, 9.51], [-1.37, 5.56, 9.51], [-2.75, 4.76, 11.76], [-1.37, 7.14, 11.76], [0.0, 4.76, 11.76], [-4.12, 7.14, 11.76], [-8.25, 1.59, 13.95], [-4.11, -0.79, 14.02], [-2.75, 6.36, 14.0], [-1.38, -0.8, 14.03], [-2.74, -1.58, 16.43], [-6.86, 0.79, 16.19], [-8.23, 3.18, 16.24], [-1.39, 5.58, 16.19], [-2.73, 4.8, 18.33], [-1.29, 7.1, 18.55], [-2.75, 0.04, 18.63], [-4.15, 7.1, 18.57], [-4.45, -1.27, 31.03], [-4.83, 0.77, 30.07], [-2.87, 0.09, 29.36], [-4.83, 0.77, 27.88], [-2.87, 0.09, 27.08], [-4.44, -1.27, 26.31], [-2.88, 0.09, 24.85], [-4.44, -1.27, 24.1], [-4.83, 0.77, 23.36], [-4.47, -1.13, 21.88], [-4.81, 0.9, 21.15], [-2.85, 0.07, 20.33], [-0.91, 8.93, 31.03], [-1.3, 1.45, 30.07], [-7.58, -3.99, 29.36], [-1.3, 1.45, 27.88], [-7.58, -3.99, 27.08], [-0.91, 8.93, 26.31], [-7.59, -3.98, 24.84], [-0.93, 8.95, 24.12], [-1.28, 1.47, 23.33], [-0.97, -0.49, 21.9], [-1.33, 1.53, 21.06], [-7.84, -4.26, 20.33], [-2.09, 5.53, 31.03], [-2.48, 7.57, 30.07], [-0.51, 6.9, 29.36], [-2.48, 7.57, 27.88], [-0.51, 6.89, 27.08], [-2.08, 5.53, 26.31], [-0.53, 6.89, 24.85], [-2.08, 5.54, 24.1], [-2.48, 7.59, 23.32], [-2.13, 5.49, 21.76], [-2.52, 7.54, 21.02], [-0.54, 6.86, 21.93], [-5.63, 4.85, 31.03], [-6.01, -2.63, 30.07], [-4.05, 6.22, 29.36], [-6.01, -2.63, 27.88], [-4.05, 6.21, 27.08], [-5.62, 4.85, 26.31], [-4.04, 6.21, 24.85], [-5.65, 4.88, 24.13], [-6.03, -2.61, 23.28], [-5.82, 4.89, 21.89], [-5.92, -2.68, 20.91], [-4.1, 6.21, 22.02], [-6.8, 1.45, 31.03], [-7.19, 3.49, 30.07], [-5.22, 2.81, 29.36], [-7.19, 3.49, 27.88], [-5.23, 2.81, 27.08], [-6.8, 1.45, 26.31], [-5.23, 2.82, 24.86], [-6.8, 1.44, 24.14], [-7.22, 3.49, 23.38], [-6.78, 1.26, 21.92], [-7.21, 3.4, 21.12], [-5.28, 2.82, 22.11], [-7.98, -1.95, 31.03], [-0.12, 4.85, 30.07], [-6.4, -0.59, 29.36], [-0.12, 4.85, 27.88], [-6.4, -0.59, 27.08], [-7.98, -1.95, 26.31], [-6.4, -0.59, 24.84], [-7.96, -1.94, 24.11], [-0.11, 4.84, 23.31], [-7.83, -1.97, 21.8], [-0.14, 4.88, 21.01], [-6.16, -0.49, 20.32], [-3.27, 2.13, 31.03], [-3.66, 4.17, 30.07], [-1.69, 3.49, 29.36], [-3.66, 4.17, 27.88], [-1.69, 3.49, 27.08], [-3.26, 2.13, 26.31], [-1.69, 3.51, 24.85], [-3.26, 2.13, 24.16], [-3.67, 4.16, 23.36], [-3.22, 2.09, 21.94], [-3.77, 4.15, 21.15], [-1.66, 3.5, 21.87]], "largest_force_eV_per_A": 0.025}, "notes_on_the_results": {"warnings": ["The joined cell has rearranged, moving an atom of H in DyH₂ by 1.8 Å, and another search could end elsewhere."]}, "run_times": ["structure search with the learned potential PET-MAD and D3 (156 atoms): 265 s on 16 vCPUs (AMD EPYC).", "r²SCAN+rVV10 relaxation of a slab in our DFT code, 3 runs (72 to 156 atoms): 34 to 330 s each on 16 vCPUs (AMD EPYC).", "r²SCAN+rVV10 single point of a slab in our DFT code, 3 runs (72 to 156 atoms): 18 to 297 s each on 16 vCPUs (AMD EPYC)."]}